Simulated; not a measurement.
{"formula": "Pr2TiO5", "space_group": "Pnma", "property": "electric field gradients and quadrupole couplings", "method": {"name": "r²SCAN", "program": "our DFT code", "known_error": "In our tests on 74 crystals, 83 quadrupole couplings of various elements lay typically 10% from the measured ones, and within 25% four times in five, though small ones can be far off."}, "notes": ["The gradients are for atoms at rest. Vzz is the tensor's principal value of largest size. A coupling is the size of eQVzz/h, for the isotope's tabulated quadrupole moment Q (Stone, IAEA, INDC(NDS)-0833, 2021). A site's number counts its element's sites in the structure's order.", "Any hyperfine field from the 4f moments of Pr is left out.", "The remaining notes are on the crystal's structure and ground state.", "Pr is calculated as trivalent, with its 4f electrons held in the core, so their moment and levels are left out. Its PAW file is pslibrary's, regenerated with an added f projector that was set by agreement with VASP.", "Pr's filled 4f level can really lie above the anions' bands, and narrow the gap greatly.", "The gap in r²SCAN is usually too narrow, unless a real 4f level lies inside it."], "caution": "Some of these results are doubtful; see the notes after them.", "values": {"sites": {"Pr1": {"Vzz_1e21_V_per_m2": null}, "Pr2": {"Vzz_1e21_V_per_m2": null}, "Ti": {"Vzz_1e21_V_per_m2": -5.37, "asymmetry": 0.3, "Vzz_axis": "towards a neighbouring O", "isotope": "49Ti", "quadrupole_coupling_size_MHz": 32.1, "highest_NQR_line_MHz": 6.81}, "O1": {"Vzz_1e21_V_per_m2": -0.57, "asymmetry": 0.4, "isotope": "17O", "quadrupole_coupling_size_MHz": 0.353, "highest_NQR_line_MHz": 0.103}, "O2": {"Vzz_1e21_V_per_m2": -1.87, "asymmetry": 0.91, "isotope": "17O", "quadrupole_coupling_size_MHz": 1.16, "highest_NQR_line_MHz": 0.311}, "O3": {"Vzz_1e21_V_per_m2": -3.88, "asymmetry": 0.72, "isotope": "17O", "quadrupole_coupling_size_MHz": 2.4, "highest_NQR_line_MHz": 0.666}, "O4": {"Vzz_1e21_V_per_m2": -2.18, "asymmetry": 0.77, "isotope": "17O", "quadrupole_coupling_size_MHz": 1.35, "highest_NQR_line_MHz": 0.371}, "O5": {"Vzz_1e21_V_per_m2": 1.15, "asymmetry": 0.46, "isotope": "17O", "quadrupole_coupling_size_MHz": 0.71, "highest_NQR_line_MHz": 0.205}}}, "structure": {"cell": {"a": 10.866, "b": 3.878, "c": 11.531}, "sites": [["Pr", "4c", 0.1031, 0.25, 0.2186], ["Pr", "4c", 0.138, 0.25, 0.5562], ["Ti", "4c", 0.1852, 0.25, 0.8744], ["O", "4c", 0.0264, 0.25, 0.8392], ["O", "4c", 0.2229, 0.25, 0.0338], ["O", "4c", 0.2641, 0.25, 0.3772], ["O", "4c", 0.2695, 0.25, 0.7299], ["O", "4c", 0.4907, 0.25, 0.1036]], "relaxed_in": "r²SCAN", "starting_structure": "a calculated one from the Materials Project"}, "ground_state": {"method": "r²SCAN", "program": "our DFT code", "energy_above_hull_meV_per_atom": 0, "magnetic_order_without_4f_moments": "none"}, "notes_on_the_results": {"notes": ["In 10²¹ V/m², Vzz comes out as +10.6 (asymmetry 0.25) at Pr1 and +11.1 (asymmetry 0.04) at Pr2. That isn't given as a value, since the 4f electrons are frozen as a round shell, which leaves out their own gradient.", "Where the asymmetry is near 1, Vzz's sign and axis say little."]}, "run_times": {"this_property": ["Our DFT code, r²SCAN single point with electric field gradients (32 atoms, 90 k-points): 19 s on 16 vCPUs (AMD EPYC)."]}}